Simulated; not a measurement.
{"formula": "ScRu2", "space_group": "P6_3/mmc", "property": "relaxed structure and formation energy", "method": {"name": "r²SCAN", "program": "dft", "known_error": "On alloys and other crystals with few anions or none in our tests, it missed measured formation enthalpies by 0.05 eV per atom and volumes by 1.5% on average. Its competing phases and elements may have used one too. Put on one zero, their energies agreed within 0.13 meV per atom in nine of ten, but about one magnetic run in fifty ended in another state."}, "notes": ["A learned potential took the relaxation's first steps, and DFT finished it. No distortion of lower symmetry was looked for, except any that an order of spins or orbitals brings, so the crystal may be unstable against one.", "The hull is built from a list of measured and predicted phases of these elements, in the same method. Most of those were relaxed by a learned potential and then loosely by DFT, which in a few left the potential's cell as it was.", "In our tests the cohesive energies of 22 transition metals missed by 0.4 eV per atom on average, and a compound carries its elements' errors in proportion.", "The states at the Fermi level are averaged over about 0.1 eV.", "A label such as Ru1 counts that element's sites, in the structure's order.", "The formation energy is relative to hcp Sc (ferromagnetic in r²SCAN, unlike the real metal; the moments lower it by about 40 meV per atom) and hcp Ru.", "The relaxed crystal is itself among the listed phases, one from the Materials Project."], "values": {"formation_energy_eV_per_atom": -0.404, "energy_above_hull_meV_per_atom": 0, "cohesive_energy_eV_per_atom": 5.94, "band_gap_eV": 0.0, "states_at_fermi_level_per_eV_per_atom": 1.01, "unenhanced_sommerfeld_coefficient_mJ_per_K2_per_mol_of_atoms": 2.38, "density_g_per_cm3": 8.48, "volume_Å3_per_atom": 16.13, "magnetic_order": "none", "dimensions_of_bonding": 3, "is_polar": false, "nearest_neighbours_Å": {"Ru–Ru": 2.47, "Sc–Ru": 2.99}, "neighbours": {"Sc": "12 Ru (6 at 2.99, 3 at 3.00 and 3 at 3.09 Å) and 4 Sc (1 at 3.13 and 3 at 3.17 Å)", "Ru1": "6 Ru at 2.63 Å and 6 Sc at 3.00 Å [icosahedron]", "Ru2": "6 Ru (2 at 2.47 and 4 at 2.63 Å) and 6 Sc (4 at 2.99 and 2 at 3.09 Å) [icosahedron]"}, "lowest_mixture_of_other_formulas": [{"formula": "ScRu", "space_group": "Pm-3m", "share_of_atoms": 0.667, "formation_energy_eV_per_atom": -0.559, "structure_is_from": "the Materials Project"}, {"formula": "Ru", "share_of_atoms": 0.333}], "energy_above_that_mixture_meV_per_atom": -32}, "measured": ["The measured melting point is 2093 K, by the Pirani-Alterthum method (Eremenko et al., Journal of Alloys and Compounds, 1995).", "Measured: band gap 0 eV (C14, a metal, no gap)."], "structure": {"cell": {"a": 5.096, "c": 8.607}, "sites": [["Sc", "4f", "1/3", "2/3", 0.0682], ["Ru", "2a", 0, 0, 0], ["Ru", "6h", 0.828, 0.656, 0.25]], "relaxed_in": "r²SCAN", "before_relaxation": {"source": "a calculated one from the Materials Project", "space_group": "P6_3/mmc", "cell": {"a": 5.101, "c": 8.63}, "sites": [["Sc", "4f", "1/3", "2/3", 0.0679], ["Ru", "2a", 0, 0, 0], ["Ru", "6h", 0.828, 0.656, 0.25]]}}, "notes_on_the_results": {"notes": ["Another structure of this formula, in space group P6_3/mmc too but with its atoms arranged differently, lies 26 meV per atom above the crystal.", "No lower state came from starting with parallel or opposed spins. The first, coarse run had moments, which died in the relaxation."]}, "run_times": {"relaxation_and_ground_state": ["r²SCAN single point, 15 runs (12 atoms): from 9 s (196 k-points, light settings) to 67 s (196 k-points, spin-polarised, light settings) on 4 vCPUs (AMD EPYC), summing to 6.7 min.", "r²SCAN single point, 4 runs (spin-polarised, light settings): from 19 s (12 atoms, 196 k-points) to 24 s (24 atoms, 96 k-points) on 16 vCPUs (AMD EPYC), summing to 89 s.", "r²SCAN relaxation, 3 runs (12 atoms): from 11 s (600 k-points, 4 steps) to 16 s (320 k-points, spin-polarised, 6 steps) on 16 vCPUs (AMD EPYC), summing to 42 s.", "r²SCAN single point with band energies (12 atoms, 320 k-points, bands at 125 k-points): 8 s on 16 vCPUs (AMD EPYC).", "Together these used 64 vCPU-minutes."]}}